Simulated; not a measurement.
{"formula": "Ca3AlN3", "space_group": "P2_1/c", "property": "point defect", "of": {"defect": "Fe on Al's site"}, "method": {"name": "HSE06 supercell at one k-point, with the atoms held where r²SCAN left them after a search in PBEsol, and corrected for its size", "program": "VASP 6.6.1, with our DFT code for the band gap and the permittivities, and pydefect 0.10.1 for the correction", "known_error": "Twelve levels of V to Ni in five semiconductors, none an oxide or halide, lay 0.2 eV too near the valence band on average and up to 0.75."}, "notes": ["Charges from +3 to −3 were calculated, in a supercell of 112 atoms whose images lie 12.2 Å apart. There, at one mean-value k-point, away from Γ, VASP relaxed 36 defect structures with PBEsol, and then, with r²SCAN, the best at each charge that the defect held. A relaxation stops, often at its first step in the second functional, once it is predicted to gain under 4 meV more in the first or 8 meV in the second, and that gain is counted. One that runs out of steps may have up to 50 meV left. The size correction (after Kumagai and Oba) uses a static permittivity of 15 to 22 by axis.", "The remaining notes are on the crystal's structure and ground state.", "The gap in r²SCAN is typically 20 to 30% too narrow, by our tests."], "caution": "Some of these results are doubtful; see the notes after them.", "structure": {"cell": {"a": 6.854, "b": 6.099, "c": 9.761, "beta": 93.83}, "sites": [["Ca", "4e", 0.076, 0.1419, 0.1495], ["Ca", "4e", 0.3529, 0.7175, 0.8047], ["Ca", "4e", 0.3729, 0.2069, 0.9238], ["Al", "4e", 0.1601, 0.5904, 0.0601], ["N", "4e", 0.1033, 0.0389, 0.3823], ["N", "4e", 0.2585, 0.6242, 0.5288], ["N", "4e", 0.3397, 0.0685, 0.6762]], "relaxed_in": "r²SCAN", "starting_structure": "a calculated one from the Materials Project"}, "values": {"stable_charges": null, "transition_levels": null}, "ground_state": {"method": "r²SCAN", "program": "our DFT code", "energy_above_hull_meV_per_atom": 0, "magnetic_order": "none"}, "notes_on_the_results": {"notes": ["VASP then ran HSE06 on seven of the defect's structures and on the perfect cell, with the atoms held. Those are the states that were stable in r²SCAN or might become so, with any other spin that lay lowest in PBEsol but that neither of the two could hold, and the hybrid hasn't tested any other charge. The valence-band top is the perfect cell's highest level, moved by r²SCAN's step from its k-point to the true top, and the gap of 3.6 eV is HSE06's by our DFT code.", "Its levels in HSE06 aren't settled, since not every run finished soundly.", "Counting from the valence-band top, the study from r²SCAN's energies, in the same gap, has (+3/+2) at 0.48 eV; (+2/+1) at 0.82 eV; (+1/0) at 1.42 eV; (0/−1) at 2.55 eV; (−1/−2) at 3.61 eV.", "These further numbers aren't settled. By HSE06's own states, at +2, +1, 0, −1, −2 and −3, (+2/+1) lies 0.37 eV above the valence-band top, (+1/0) lies 0.95 eV above the valence-band top and (0/−1) lies 1.22 eV below the conduction-band bottom."]}, "run_times": {"this_property": ["Our DFT code, r²SCAN single point (28 atoms, 24 k-points): 16 s on 4 vCPUs (AMD EPYC).", "Our DFT code, HSE06 single point with band energies (28 atoms, 18 k-points, bands at 6 k-points): 2.1 min on 16 vCPUs (AMD EPYC).", "Our DFT code, r²SCAN single point with band energies (28 atoms, 48 k-points, bands at 4 k-points): 11 s on 16 vCPUs (AMD EPYC).", "Our DFT code, r²SCAN DFPT Γ-point phonons, permittivity and Born charges with their ground state (28 atoms, 24 k-points, further k-points of its own for the field's response): 81 s on 16 vCPUs (AMD EPYC).", "pydefect, finite-size charge corrections, 44 runs: 2 to 5 s each on 4 vCPUs, summing to 1.7 min.", "Its runs, timed or not, include those on the perfect crystal, and the semilocal search for the defect's structures."]}}